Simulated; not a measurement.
{"formula": "Ag2Au6Ge", "space_group": "Cmmm", "property": "orbital make-up of the electronic states", "method": {"name": "r²SCAN, with Löwdin's projections of the states", "program": "our DFT code", "known_error": "In our tests on 61 crystals, our DFT code and VASP agreed within 0.05 eV on a centre and 1 point on a share nine times in ten, but another choice of orbitals often changes a share by 10 to 60% of itself, and typically moves a centre by 0.1 eV, or by 0.3 for an early metal's d and 0.7 for a metal's p."}, "notes": ["Our DFT code projects the states on free atoms' orbitals, made orthogonal by Löwdin's method, and our own script averages over energy, so counts and shares are approximate.", "A shell's centre is the mean energy of the middle 80% of its filled states, over all its element's atoms, and its marks are the means around their 10% and 90% points. Its count includes its share of the bonds, so a formally empty shell has one too.", "Energies are from the Fermi level, and states are counted down to −12 eV, or −17 for Ge 4s and Ge 4p. A shell may have gaps between its marks, so its centre is a mean and needn't be a level. Weight in a distant band can pull a mark far out, and the centre too.", "Densities of states are of both spins, and are converged to about 5%, except beside narrow peaks and in dips. Those at the Fermi level are averaged over about 0.1 eV, so beside a steep edge they take in its tail.", "These states are calculated without spin–orbit coupling, which would split Au 5d."], "caution": "Some of these results are doubtful; see the notes after them.", "structure": {"cell": {"a": 8.004, "b": 14.16, "c": 2.842}, "sites": [["Ag", "4i", 0, 0.1843, 0], ["Au", "4g", 0.1713, 0, 0], ["Au", "8q", 0.1799, 0.3393, 0.5], ["Ge", "2c", 0.5, 0, 0.5]], "relaxed_in": "r²SCAN", "starting_structure": "a calculated one from the Alexandria database"}, "values": {"filled_shells": {"Ag 4d": {"electrons_per_atom": 9.9, "centre_eV": -4.48, "lower_mark_eV": -6.1, "upper_mark_eV": -2.9}, "Au 5d": {"electrons_per_atom": 9.7, "centre_eV": -4.37, "lower_mark_eV": -6.2, "upper_mark_eV": -2.5}, "Ge 4s": {"electrons_per_atom": 1.7, "centre_eV": -8.25, "lower_mark_eV": -11.3, "upper_mark_eV": -1.8}, "Ge 4p": {"electrons_per_atom": 2.8, "centre_eV": -4.16, "lower_mark_eV": -8.0, "upper_mark_eV": -0.5}}, "states_at_the_fermi_level_per_eV_per_atom": 0.31, "mean_states_per_eV_per_atom_in_ranges_from_the_fermi_level": {"−1.5 to 0 eV": 0.3, "−0.3 to 0 eV": 0.3, "0 to 0.3 eV": 0.28, "0 to 1.5 eV": 0.29}, "shares_at_the_fermi_level_percent": {"Ge 4p": 20, "Au 5d": 20, "Ag 4d": 3, "Ge 4s": 2, "the rest": 54}, "states_at_the_fermi_level_per_eV_per_atom_of_its_element": {"Ag 4d": 0.048, "Au 5d": 0.093, "Ge 4s": 0.066, "Ge 4p": 0.56}}, "ground_state": {"method": "r²SCAN", "program": "our DFT code", "energy_above_hull_meV_per_atom": 87, "magnetic_order": "none"}, "notes_on_the_results": {"notes": ["Within 1.5 eV of the Fermi level the density of states, per eV and atom and averaged over about 0.1 eV, is highest (0.35) at −1.35 eV. Within 1.5 eV of the Fermi level it is lowest (0.25) at +1.00 eV.", "The rest of the states lies in shells that aren't named, such as most elements' outer s, or in no orbital, as between the atoms. At the Fermi level it is so large that the named shells are a poor description. Most metals' empty p shells aren't projected on, so their neighbours' counts and shares take in part of that weight.", "The remaining notes are on the crystal's structure and ground state.", "The crystal's relaxation began in space group C2/m with 9 atoms in the primitive cell, and ended within 0.03 Å of the higher symmetry of space group Cmmm."]}, "run_times": {"this_property": ["Our DFT code, r²SCAN single point with density of states (9 atoms, 300 k-points, 2,300-point k-mesh for the density of states): 29 s on 16 vCPUs (AMD EPYC)."]}}